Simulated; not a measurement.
{"formula": "Ra2CeAmO6", "space_group": "Fm-3m", "property": "magnetic ground state among collinear orders", "method": {"name": "r²SCAN", "program": "dft", "known_error": "On compounds of Ce, Yb and the actinides in our tests, it told rightly whether a magnet has a net moment or is an antiferromagnet in 29 of 41, and gave moments to 30 of 43 that have no magnetic order."}, "notes": ["The moments are spins alone, and a site's is that within a sphere whose radius is about 0.4 of its atom's shortest bond.", "The values with spin–orbit coupling rest on a further run, with no atom moved and the spins started along c. All the others leave it out.", "Nearly all the compounds of Am and Ra from which the hull is built are copies of like elements' compounds, so a missing competing phase is likelier than usual.", "A partly filled 5f shell has several states in r²SCAN, and a calculation can end in one that is up to 0.1 eV per atom above the lowest, with another gap and another ranking of the magnetic orders. In our tests against measurement, r²SCAN bound trivalent americium too weakly, by about 0.8 eV for each Am atom, and tetravalent by 0.4. So it can make americium divalent where it really isn't.", "The moments on americium are the spins alone, without the orbital moment. In trivalent americium, the usual kind, the orbital moment cancels the spin, so americium may really have no moment.", "r²SCAN puts the filled 5f levels of americium too high and the empty ones too low, so the real gap may be much wider than r²SCAN's, as it was by 1.5 to 2 eV in our tests of three dioxides."], "caution": "Some of these results are doubtful; see the notes after them.", "structure": {"cell": {"a": 8.905}, "sites": [["Ra", "8c", 0.25, 0.25, 0.25], ["Ce", "4a", 0, 0, 0], ["Am", "4b", 0.5, 0.5, 0.5], ["O", "24e", 0.2514, 0, 0]], "relaxed_in": "r²SCAN", "starting_structure": "a guess, made by putting other elements into another crystal's structure, with its cell estimated from like compounds, by learned potentials and a fit to DFT's volumes"}, "values": {"magnetic_order": "antiferromagnetic", "kind_of_order_is_decided_in_this_method": true, "net_moment_μB_per_formula_unit": 0.0, "site_moments_μB": {"Ce": [0.06, -0.06, 0.0], "Am": [4.54, -4.54], "O": [0.05, -0.05, 0.0]}, "with_spin_orbit": {"sizes_of_spin_moments_μB": {"Am": 4.33}}, "without_it_on_the_same_k_points": {"sizes_of_spin_moments_μB": {"Am": 4.54}}, "list_of_orders_from_another_structure_or_filling": [{"order": "the ground state's order (spins opposed in 7/12 of the Am–Am pairs at 6.29 Å)", "energy_meV_per_magnetic_atom": -259}, {"order": "spins opposed in 2/3 of the Am–Am pairs at 6.29 Å", "energy_meV_per_magnetic_atom": -61}, {"order": "spins opposed in half of the Am–Am pairs at 6.29 Å", "energy_meV_per_magnetic_atom": -37}, {"order": "parallel spins", "energy_meV_per_magnetic_atom": 0}]}, "ground_state": {"method": "r²SCAN", "program": "dft", "energy_above_hull_meV_per_atom": 16}, "notes_on_the_results": {"notes": ["By their coarse meshes of k-points, the list's energies can be several meV off.", "Spins are opposed in 7/12 of the Am–Am pairs at 6.30 Å and in half at 8.91 Å. With its spins parallel, the net moment is 5.00 μB per formula unit, which counts the spin outside the spheres too.", "This is the lowest state found from eight collinear starts. The list's distances and energies, per Am, are from rougher runs with fewer k-points, on the structure to which parallel spins first relaxed. With the two compared states relaxed and with the full k-points, this state lies 1.1 meV per Am below parallel spins. In the list, the states at −61, −37 and 0 are metals.", "The starting structure's symmetry leaves electrons in a partly filled degenerate level, which this order's lower symmetry splits. Parallel spins weren't found with the same distortion, so the small difference between the two may hold more than a coupling of the spins.", "Spin–orbit coupling, which the search of orders leaves out, splits an f shell's levels by itself, so the real crystal may gain nothing by distorting.", "In its magnetic order, a distortion strains the crystal by up to 1.1% and shifts atoms by up to 0.06 Å, which is averaged out in the structure that is given. Before that averaging, Am has 6 O (4 at 2.17 and 2 at 2.30 Å).", "The list is from before parallel spins gained 334 meV per Am, so its differences hold much of that gain, and aren't couplings of the spins."]}}